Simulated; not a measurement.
{"formula": "TbMnO3", "space_group": "Pnma", "property": "the electronic and static permittivities, Born charges and optical vibrations at Γ", "method": {"name": "the dielectric response, starting from the crystal as relaxed in r²SCAN+U (U = 1.7 eV on Mn)", "program": "our DFT code", "run_in": "PBEsol+U", "as_run": ["Perturbation theory here doesn't take r²SCAN+U with spin, so the crystal was relaxed again in PBEsol+U, with a U of 3.9 eV on Mn. Its cell is then 0.7% smaller, and its gap on the k-mesh is 0.50 eV."], "by_quantity": ["birefringence: PBEsol+U, of the electrons alone, at long wavelengths, on the crystal relaxed again in that, with a U of 3.9 eV on Mn; in size", "electronic permittivity, static permittivity: PBEsol+U, on the crystal relaxed again in that, with a U of 3.9 eV on Mn", "refractive index: PBEsol+U, of the electrons alone, at long wavelengths, on the crystal relaxed again in that, with a U of 3.9 eV on Mn"], "in_general": "Perturbation theory gives the electronic permittivity and Born charges, without dispersion corrections. Where it can't take the ground state's functional, the crystal is relaxed in another. Harmonic vibrations give the ions' part. Against measurements, r²SCAN's electronic permittivity was typically 5% off (HSE06's 2%), at worst 31% high or 66% low, and the top frequency 3%. Across 120 crystals, r²SCAN's static permittivity was typically 4% off below 20, and 21% above. Our DFT code gives the electrons' response and force constants. A repeat uses VASP. Our own scripts take slopes where VASP gives only forces or Berry phases, impose symmetry and sum rules, find the modes, and apply Gonze and Lee's formulas.", "caveats": ["In our tests on other crystals, without a U, PBEsol's electronic permittivity was typically 10% above measurement, and more at narrow gaps.", "Our PAW files hold the 4f electrons of Tb in the core, as those of a trivalent ion, so its 4f moments and levels are left out unless a method treats that shell by name."]}, "notes": ["Our DFT code calculated the response to a field and the vibrations at Γ by perturbation theory in PBEsol+U, for the relaxed crystal, in its magnetic order."], "values": {"electronic_permittivity": 6.5, "static_permittivity": 18.5, "refractive_index": 2.549, "birefringence": 0.138, "lowest_optical_vibration_at_Γ_in_cm⁻¹": 84, "highest_vibration_at_Γ_without_the_longitudinal_shift_in_cm⁻¹": 606, "highest_vibration_at_Γ_with_the_longitudinal_shift_in_cm⁻¹": 671}, "structure": {"cell": {"a": 5.845, "b": 7.403, "c": 5.287}, "sites": [["Tb", "4c", 0.0832, 0.25, 0.4818], ["Mn", "4a", 0, 0, 0], ["O", "4c", 0.4632, 0.25, 0.6119], ["O", "8d", 0.1741, 0.5534, 0.7029]], "relaxed_in": "r²SCAN+U (U = 1.7 eV on Mn)", "starting_structure": "a measured one from the Crystallography Open Database"}, "notes_on_the_results": {"notes": ["Perturbation theory here doesn't take r²SCAN+U with spin, so the crystal was relaxed again in PBEsol+U, with a U of 3.9 eV on Mn. Its cell is then 0.7% smaller, and its gap on the k-mesh is 0.50 eV. In our tests on other crystals, without a U, PBEsol's electronic permittivity was typically 10% above measurement, and more at narrow gaps.", "Electronic permittivity ε∞, with the ions held: 6.43 along a, 6.18 along b and 6.89 along c, with a mean of 6.50. Well below the gap and above the vibrations, the mean gives a refractive index of 2.549, and the birefringence is 0.138.", "Born charges in e, as means over directions: Tb +3.87 (principal values +3.62, +3.68 and +4.30), Mn +3.22 (principal values +2.66, +3.44 and +3.55), O1 −2.31 (principal values −3.06, −2.09 and −1.78), O2 −2.38 (principal values −3.00, −2.22 and −1.94).", "Static permittivity, with the ions free and the cell held: 16.4 along a, 17.4 along b and 21.6 along c, with a mean of 18.5. Of the 12.0 that the ions add to the mean, 1.94 comes from the vibration at 179 cm⁻¹ (kinetic energy 36% Tb, 33% Mn and 32% O), 1.73 from that at 254 cm⁻¹ (49% O and 47% Mn) and 1.61 from that at 163 cm⁻¹ (37% Mn, 35% Tb and 28% O). The polar vibrations' mean frequency, weighted by what each adds and taken over inverse squares, is 232 cm⁻¹.", "Optical vibrations at Γ, without the longitudinal shift, run from 84 to 606 cm⁻¹, and number 57. The lowest one's kinetic energy is 84% Tb and 12% Mn, and the highest one's 98% O. With the field that a long polar wave brings, the highest frequency in any direction is 671 cm⁻¹, and that vibration's kinetic energy is 79% O and 20% Mn."]}, "run_times": {"this_calculation": ["Our DFT code, PBEsol+U single point, 5 runs (20 atoms, spin-polarised): from 11 s (24 k-points, light settings) to 52 s (54 k-points) on 4 vCPUs, summing to 2.6 min.", "Our DFT code, PBEsol+U single point (20 atoms, 192 k-points, spin-polarised): 50 s on 16 vCPUs (Intel Xeon).", "Our DFT code, PBEsol+U search for the lowest filling of the orbitals, 2 runs (20 atoms, 18 k-points, spin-polarised, light settings): 9 to 14 s each on 4 vCPUs (AMD EPYC).", "Our DFT code, PBEsol+U relaxation (20 atoms, 90 k-points, spin-polarised, 5 steps): 29 s on 16 vCPUs (AMD EPYC).", "Our DFT code, PBEsol+U single point with band energies, 3 runs (20 atoms, 160 k-points, spin-polarised): from 11 s (bands at 15 k-points) to 40 s (bands at 127 k-points) on 16 vCPUs, summing to 79 s.", "Our DFT code, PBEsol+U DFPT Γ-point phonons, permittivity and Born charges with their ground state (20 atoms, 160 k-points, 640-point k-mesh for the field's response in a reduced basis, spin-polarised): 20 min on 16 vCPUs (AMD EPYC).", "Together these used 6.3 vCPU-hours."]}}